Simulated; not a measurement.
{"material": "a (100) superlattice of rutile TiO₂ and HfO₂, with 3 and 1 planes of cations in turn, stress-free", "wanted": "its permittivity, soft modes and gap, as a capacitor's dielectric", "series": ["a (100) superlattice of rutile TiO₂ and another oxide, with 3 and 1 planes of cations in turn, stress-free: that oxide changes", "a (hkl) superlattice of rutile TiO₂ and HfO₂, with 3 and 1 planes of cations in turn, stress-free: the layers' plane changes", "a (100) superlattice of rutile TiO₂ and HfO₂, stress-free: the number of planes of each changes"], "method": "Plane-wave PAW DFT in VASP 6.6.1 (a patched build, r10), at 0 K and without spin, in a neutral periodic cell, Ti₁₂Hf₄O₃₂. It has a cutoff of 600 eV, mostly the GW potentials, a correction for Pulay stress, and 8 k-points, moved a quarter of a step off Γ. The learned potential PET-MAD searched for distortions from 34 shaken starts, and PBEsol relaxed its lowest 2 minima and went on from the lowest. Each functional relaxed the atoms and the lattice itself, and went on downhill wherever a vibration at Γ was unstable, alone or with a strain, whose stiffness was taken from the learned potential. So only distortions with this cell's period were tried. Force constants are by central differences: along all 141 directions in PBEsol, and along the soft and polar ones (17 in r²SCAN+rVV10 and 18 in the LDA) in the others, with PBEsol's between the rest. Optical permittivities and Born charges are by perturbation theory, which VASP doesn't have for meta-GGAs. So each permittivity that is labelled r²SCAN+rVV10 has that functional's structure and forces, but PBEsol's optical part and Born charges on that structure. For fields of 1 MV/cm, the atoms are relaxed at fixed strain under the field's forces on their zero-field Born charges, with the symmetry that the field leaves. Gaps are on a finer mesh through Γ. A hybrid's is for the r²SCAN+rVV10 structure, as PBEsol's gap there plus the hybrid's change from it on a coarse mesh. The dielectric-dependent hybrid is PBE0 with its share of exact exchange set to 1 over PBEsol's mean optical permittivity there.", "definitions": "Permittivities are relative and at fixed strain, for one domain with classical ions at 0 K, and have no part from moving walls, hopping defects or carriers. a, b and c are the conventional axes of the ideal rutile structure, as this cell deforms them. Where it shears them, values along a, b and c are along the three perpendicular directions that lie nearest to them. A mean is a third of the trace. A numerical range is for every force constant being 0.1 eV/Å² stiffer or softer, and a permittivity is given as over a value where a direction that carries a dipole is too flat to resolve. The permittivity between two fields is the change in electric displacement over the change in field, each applied to the relaxed cell. An axis's soft mode is the lowest transverse vibration that gives at least a tenth of the ions' permittivity along it, or else the one that gives most. Where several give about a tenth, a slight change in the forces can change which that is. A negative frequency is an imaginary one. A polar distortion is one that allows a polarisation which the ions on their ideal sites wouldn't, and may be only a dopant's off-centring. Shifts are from the nearest ideal sites, less the anions' mean shift. Their polarisation has no part from the electrons, and includes that of the atoms that move around a dopant or vacancy, which isn't ferroelectricity. Space groups hold within 0.012 Å, and coordinations are Hoppe's effective ones. A cell's framework is the bonds of the cations on Ti's sites, up to 1.3 times each one's mean length. The cell counts as its phase while it keeps most of the ideal framework's bonds, gains few others, and keeps roughly its shape, so it may be tilted, distorted, or rebuilt around a dopant.", "known_errors": ["Against measurements, where the first method is judged by marks that were set beforehand. In these checks alone, a cell with any polar distortion counts as having a 1/ε of 0, since none of the measured crystals is ferroelectric.", "1/ε of rutile, anatase, SnO₂ and GeO₂ at room temperature, in r²SCAN+rVV10, PBEsol and the LDA: 7 values are off by a mean 27%, 31% and 21%, or with signs −23%, −31% and −19% (mark 20%). That misses.", "1/ε of rutile, titanates and BaZrO₃ under 50 K, in r²SCAN+rVV10, PBEsol and the LDA: 6 values are off by a mean 32%, 49% and 31%, or with signs −27%, −49% and −2.7% (mark 20%). That misses.", "1/ε between undoped oxides or their axes, in r²SCAN+rVV10, PBEsol and the LDA: 20 changes are off by 23%, 24% and 26% of their mean size (mark 50%); the sign is right in 20, 20 and 20 of 20 (mark 80%). That passes. Scored again afterwards, with each polar cell's own permittivity: 20 changes are off by 24%, 26% and 26% of their mean size; the sign is right in 20, 19 and 20 of 20.", "SrTiO₃'s permittivity between ±1 MV/cm at room temperature, from a fit that is probably extrapolated, and which of two directions in rutile a field lowers more, in r²SCAN+rVV10, PBEsol and the LDA: 1 value is off by 39%, 54% and 17%, or with signs 39%, 54% and 17% (mark 30%); the sign is right in 1, 1 and 1 of 1 (mark 100%). That misses.", "Undoped oxides' soft modes at room temperature, in r²SCAN+rVV10, PBEsol and the LDA: 11 values are off by a mean 17%, 27% and 15%, or with signs −14%, −27% and −9% (mark 15%). That misses.", "Undoped oxides' lattice constants at room temperature, in r²SCAN+rVV10, PBEsol and the LDA: 12 values are off by a mean 0.2%, 0.3% and 1.2%, or with signs −0.2%, −0.3% and −1.2% (mark 0.5%). That passes.", "Undoped oxides' optical permittivity, which for the first method is PBEsol's on its structure, in r²SCAN+rVV10, PBEsol and the LDA: 7 values are off by a mean 15%, 16% and 15%, or with signs 15%, 16% and 15% (mark 10%). That misses.", "Undoped oxides' gaps, mostly optical ones, in HSE06, the dielectric-dependent hybrid, r²SCAN+rVV10, PBEsol and the LDA: 18 values are off by a mean 8%, 6%, 29%, 42% and 40%, or with signs −2.6%, 3.0%, −29%, −42% and −40% (mark 10%); 11 changes are off by 38%, 20%, 38%, 48% and 43% of their mean size (mark 50%); the sign is right in 10, 11, 10, 9 and 10 of 11 (mark 80%). That passes.", "No superlattice has a check against measurements.", "Undoped rutile TiO₂ is much too soft here. Its permittivity in r²SCAN+rVV10 is about 270 along a and 440 along c, against a measured 90 and 167 at room temperature, and 115 and 251 at 4 K (Samara and Peercy). So it probably turns polar too readily with strain or dopants. In PBEsol even the stress-free crystal distorts, by its vibration at (½, ½, ¼), which the real one doesn't.", "A ferroelectric cell's permittivity is that of one frozen domain. So a dopant or strain that makes it more polar can lower it here, and yet raise it at room temperature, by bringing the Curie point nearer. No such permittivity has a check against measurements.", "A finer k-mesh moved a soft mode's force constant by up to 0.1 eV/Å² in rutile, anatase and SrTiO₃, which is about 3% of a permittivity of 100, and 30% of one of 1,000. Equivalent axes can differ by as much. Four cases were repeated whole on finer meshes, which moved their gaps by under 1%.", "In the first 63 repeats in Quantum ESPRESSO, with other potentials, PBEsol's 1/ε differed by a median 3%. Soft crystals differed more: KTaO₃'s permittivity was about 330 here and 2,500 there, and BaO's 109 and 75.", "The learned potential slightly favours polar forms. Of the first 135 cells that were searched again from another seed, two ended lower, by 1 and 4 meV per formula unit. "], "doubts": ["Some of these results are doubtful; see the notes after them."], "static_permittivity_normal_to_the_layers": {"r²SCAN+rVV10": 67.0, "PBEsol": 63.9, "LDA": 71.1}, "static_permittivity_along_a_b_c": {"r²SCAN+rVV10": [67.0, 79.2, 121], "PBEsol": [63.9, 72.2, 70.1], "LDA": [71.1, 82.9, 192]}, "mean_static_permittivity": {"r²SCAN+rVV10": 88.9, "PBEsol": 68.7, "LDA": 115}, "principal_static_permittivities": {"r²SCAN+rVV10": [64.4, 81.7, 121], "PBEsol": [62.1, 70.1, 74.0], "LDA": [69.4, 84.5, 192]}, "optical_permittivity_along_a_b_c": {"PBEsol on the r²SCAN+rVV10 structure": [6.48, 6.56, 7.35], "PBEsol": [6.36, 6.44, 7.06], "LDA": [6.57, 6.65, 7.53]}, "normal to the layers": {"static_permittivity's_numerical_range": {"r²SCAN+rVV10": [65.7, 68.4], "PBEsol": [62.6, 65.3], "LDA": [69.6, 72.7]}, "permittivity_between_fields_of_±1_MV_per_cm": {"r²SCAN+rVV10": 66.8, "PBEsol": 63.4, "LDA": 71.2}, "polarisation_gained_in_each_field_uC_per_cm2": {"r²SCAN+rVV10": [5.82, 5.82], "PBEsol": [5.52, 5.52], "LDA": [6.21, 6.21]}, "energy_stored_in_each_field_J_per_cm3": {"r²SCAN+rVV10": [2.89, 2.89], "PBEsol": [2.73, 2.73], "LDA": [3.1, 3.1]}}, "soft_mode_along_a_b_c_per_cm": {"r²SCAN+rVV10": [165, 165, 93], "PBEsol": [161, 161, 188], "LDA": [155, 155, 82]}, "its_share_of_the_ions'_permittivity": {"r²SCAN+rVV10": [0.32, 0.36, 0.28], "PBEsol": [0.35, 0.3, 0.15], "LDA": [0.34, 0.35, 0.43]}, "the_cell's_lowest_and_highest_optical_vibration_per_cm": {"PBEsol": [50, 816]}, "gap_eV": {"r²SCAN+rVV10": 2.51, "PBEsol": 2.18, "LDA": 2.09, "HSE06": 3.71, "dielectric-dependent hybrid": 3.49}, "dielectric-dependent_hybrid's_share_of_exact_exchange": 0.147, "space_group": {"r²SCAN+rVV10": "P2, with a polar distortion", "PBEsol": "P2, with a polar distortion", "LDA": "P2, with a polar distortion"}, "a_b_c_A": {"r²SCAN+rVV10": [4.642, 4.637, 3.038], "PBEsol": [4.65, 4.646, 3.037], "LDA": [4.611, 4.604, 3.005]}, "angles_deg": {"r²SCAN+rVV10": [90.0, 90.0, 90.3], "PBEsol": [90.0, 90.0, 90.3], "LDA": [90.0, 90.0, 90.2]}, "volume_per_formula_unit_A3": {"r²SCAN+rVV10": 32.7, "PBEsol": 32.81, "LDA": 31.9}, "mean_polar_shift_of_Ti_along_a_b_c_A": {"r²SCAN+rVV10": [0.0, 0.0, 0.111], "PBEsol": [0.0, 0.0, 0.149], "LDA": [0.0, 0.0, 0.087]}, "polarisation_of_the_ions'_shifts_by_formal_charges_uC_per_cm2": {"r²SCAN+rVV10": 16.6, "PBEsol": 22.2, "LDA": 13.2}, "what_explains_them_in_r²SCAN+rVV10": {"by_element": {"Ti": {"mean_bond_A": 1.956, "shortest_bond_A": 1.884, "coordination": 5.7, "largest_shift_A": 0.14, "mean_PBEsol_born_charge_along_a_b_c_e": [5.73, 6.07, 7.08]}, "Hf": {"mean_bond_A": 2.06, "shortest_bond_A": 2.044, "coordination": 6.0, "largest_shift_A": 0.0, "mean_PBEsol_born_charge_along_a_b_c_e": [6.79, 5.95, 6.14]}, "O": {"largest_shift_A": 0.09, "mean_PBEsol_born_charge_along_a_b_c_e": [-3.0, -3.02, -3.42]}}, "framework's_bonds": {"ideal": 96, "lost": 0, "new": 0}, "valence_edge": {"over_the_mean_potential_at_the_oxygen_cores_eV": 122.64, "elements'_shares": {"O": 0.98}}, "conduction_edge": {"over_the_mean_potential_at_the_oxygen_cores_eV": 125.16, "elements'_shares": {"Ti": 0.92, "O": 0.05}}}, "changes": {"from": "rutile TiO₂, stress-free", "1000 over the mean static permittivity": {"r²SCAN+rVV10": 8.1, "PBEsol": 12.4, "LDA": 4.6, "methods_agree_on_the_sign": "yes"}, "the gap, in eV": {"r²SCAN+rVV10": 0.3, "PBEsol": 0.31, "LDA": 0.25, "HSE06": 0.31, "dielectric-dependent hybrid": 0.49, "methods_agree_on_the_sign": "yes"}}, "r²SCAN+rVV10_structure": {"cell_A": [[-0.011, 4.637, 6.077], [-0.011, 4.637, -6.077], [-9.284, 0.021, 0.0]], "fractional_positions": {"Ti": "0.1314 0.3686 0.7500; 0.3814 0.1186 0.7500; 0.6314 0.8686 0.7500; 0.8814 0.6186 0.7500; 0.0072 0.9931 0.5082; 0.2572 0.7431 0.5082; 0.5072 0.4931 0.5082; 0.7572 0.2431 0.5082; 0.0069 0.9928 0.9918; 0.2569 0.7428 0.9918; 0.5069 0.4928 0.9918; 0.7569 0.2428 0.9918", "Hf": "0.1230 0.3770 0.2500; 0.3730 0.1270 0.2500; 0.6230 0.8770 0.2500; 0.8730 0.6270 0.2500", "O": "0.0241 0.7792 0.8963; 0.0945 0.5990 0.6537; 0.2741 0.5292 0.8963; 0.1510 0.1555 0.8463; 0.3445 0.3490 0.6537; 0.5241 0.2792 0.8963; 0.5945 0.0990 0.6537; 0.7741 0.0292 0.8963; 0.2208 0.9759 0.6037; 0.4010 0.9055 0.8463; 0.4708 0.7259 0.6037; 0.6510 0.6555 0.8463; 0.8445 0.8490 0.6537; 0.7208 0.4759 0.6037; 0.9010 0.4055 0.8463; 0.9708 0.2259 0.6037; 0.0284 0.7828 0.4121; 0.1024 0.6069 0.1452; 0.2784 0.5328 0.4121; 0.1431 0.1476 0.3548; 0.3524 0.3569 0.1452; 0.5284 0.2828 0.4121; 0.6024 0.1069 0.1452; 0.7784 0.0328 0.4121; 0.2172 0.9716 0.0879; 0.3931 0.8976 0.3548; 0.4672 0.7216 0.0879; 0.6431 0.6476 0.3548; 0.8524 0.8569 0.1452; 0.7172 0.4716 0.0879; 0.8931 0.3976 0.3548; 0.9672 0.2216 0.0879"}}, "notes_on_the_results": {"doubts": ["In r²SCAN+rVV10, PBEsol and the LDA the cell is polar, so its permittivity may be a frozen ferroelectric's, and far from that at room temperature."]}, "run_times": ["a search with the learned potential PET-MAD (48 atoms): 203 s on 16 vCPUs (AMD EPYC).", "PBEsol relaxation in VASP, 3 runs (48 atoms): 578 to 1,284 s each on 32 vCPUs (AMD EPYC).", "PBEsol forces on displaced atoms in VASP, 4 runs (48 atoms): 1,335 to 2,815 s each on 32 vCPUs (AMD EPYC, Intel Xeon).", "r²SCAN+rVV10 relaxation in VASP, 2 runs (48 atoms): 905 to 1,513 s each on 32 vCPUs (AMD EPYC, Intel Xeon).", "PBEsol permittivity and Born charges by perturbation theory in VASP, 2 runs (48 atoms): 2,026 to 2,317 s each on 32 vCPUs (AMD EPYC).", "r²SCAN+rVV10 forces on displaced atoms in VASP, 6 runs (48 atoms): 794 to 1,425 s each on 32 vCPUs (AMD EPYC, Intel Xeon).", "r²SCAN+rVV10 relaxation under constant forces in VASP (48 atoms): 1,858 s on 32 vCPUs (AMD EPYC).", "r²SCAN+rVV10 levels on a fine mesh in VASP (48 atoms): 1,173 s on 32 vCPUs (Intel Xeon).", "PBEsol relaxation under constant forces in VASP (48 atoms): 548 s on 32 vCPUs (AMD EPYC).", "PBEsol levels on a fine mesh in VASP, 2 runs (48 atoms): 801 to 860 s each on 32 vCPUs (AMD EPYC, Intel Xeon).", "LDA relaxation in VASP (48 atoms): 829 s on 32 vCPUs (Intel Xeon).", "LDA forces on displaced atoms in VASP, 2 runs (48 atoms): 580 to 2,149 s each on 32 vCPUs (AMD EPYC).", "LDA permittivity and Born charges by perturbation theory in VASP (48 atoms): 3,887 s on 32 vCPUs (Intel Xeon).", "LDA relaxation under constant forces in VASP (48 atoms): 716 s on 32 vCPUs (AMD EPYC).", "LDA levels on a fine mesh in VASP (48 atoms): 503 s on 32 vCPUs (Intel Xeon).", "HSE06 single point in VASP (48 atoms): 2,071 s on 32 vCPUs (Intel Xeon).", "dielectric-dependent hybrid single point in VASP (48 atoms): 3,183 s on 32 vCPUs (Intel Xeon)."]}